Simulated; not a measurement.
{"formula": "AgPb(BF4)F2", "space_group": "P1", "property": "refractive index and optical absorption", "method": {"name": "r²SCAN with spin–orbit coupling, by independent particles, with the shift that would give HSE06's gap without the coupling, and without excitons, local fields or phonons", "program": "dft", "known_error": "In our tests it missed 15 measured gaps of compounds of Tl, Pb or Bi by 0.4 eV on average, mostly too low, and eight refractive indices were 4% too high."}, "notes": ["Each transition is smeared by 0.1 eV, which limits how well an onset is placed.", "In our tests on five halides of Tl or Pb, HSE06's gap with the coupling was 0.4 to 1.0 eV narrower than the measured one.", "The remaining notes are on the crystal's structure and ground state.", "r²SCAN+rVV10 puts Cu's and Ag's filled d levels too high, so such a compound's gap is typically 1 to 2 eV too narrow, and can close.", "With spin–orbit coupling a gap in r²SCAN+rVV10 is usually too narrow, so it needn't be nearer the real one than the gap without."], "structure": {"cell": {"a": 4.401, "b": 4.971, "c": 6.885, "alpha": 68.86, "beta": 72.73, "gamma": 89.51}, "sites": [["Ag", "1a", 0, 0, 0], ["Pb", "1a", 0.7179, 0.2703, 0.4635], ["B", "1a", 0.5657, 0.5317, 0.9497], ["F", "1a", 0.138, 0.173, 0.6233], ["F", "1a", 0.3457, 0.4394, 0.1617], ["F", "1a", 0.5199, 0.3491, 0.8452], ["F", "1a", 0.5281, 0.8172, 0.8305], ["F", "1a", 0.7761, 0.8706, 0.3595], ["F", "1a", 0.8749, 0.5197, -0.0319]], "relaxed_in": "r²SCAN+rVV10", "starting_structure": "a calculated one from the Alexandria database"}, "values": {"refractive_index_at_long_wavelengths": 1.6, "electronic_permittivity": 2.56, "refractive_index_at_589_nm": 1.62, "refractive_index_at_589_nm_by_polarisation": {"at 38° from c": 1.59, "at 5° from a": 1.62, "at 11° from b": 1.64}, "birefringence_at_long_wavelengths": 0.039, "birefringence_at_589_nm": 0.045, "abbe_number": 42, "onset_of_direct_absorption_at_1_per_μm_eV": 4.76, "onset_above_band_gap_eV": 0.08, "onset_of_direct_absorption_at_10_per_μm_eV": 5.78, "direct_absorption_at_589_nm_per_μm": 0, "efficiency_of_an_ideal_solar_cell_0.5_μm_thick_by_direct_absorption_percent": 0.0}, "ground_state": {"method": "r²SCAN+rVV10", "program": "dft", "energy_above_hull_meV_per_atom": 60, "magnetic_order": "none"}, "notes_on_the_results": {"notes": ["Every transition is moved up by 1.34 eV, which without the coupling would make the least direct gap 5.30 eV, as in HSE06. The coupling narrows r²SCAN's least direct gap by 0.54 eV, to 3.42 eV, which the shift makes 4.76 eV. It narrows r²SCAN's band gap by 0.29 eV, and the same change turns the 4.97 eV in HSE06 into 4.68 eV.", "Some polarisation reaches 1 per μm at 4.76 eV, and at 4.85 eV all of them do, a spread of 0.09 eV. The first polarisation lies at 5° from b and the last at 38° from c, 89° apart.", "Up to 12 eV, the mean ε₂, smoothed by 0.1 eV, has 5 peaks, of which the lowest in energy and the most prominent are 1.5 at 6.7 eV, 1.7 at 7.5 eV, 2.0 at 8.6 eV and 1.9 at 9.8 eV.", "Without the coupling, by the same functional and shift, absorption would reach 1 per μm at 5.30 eV, which is 0.33 eV above its band gap of 4.97 eV; the spread between polarisations would be 0.15 eV; the index at 589 nm would be 1.60; the Abbe number would be 48.0; a film's efficiency would be 0.0%."]}, "run_times": {"this_property": ["r²SCAN single point (9 atoms, 84 k-points): 18 s on 4 vCPUs (Intel Xeon).", "r²SCAN single point (9 atoms, 330 k-points): 14 s on 16 vCPUs (Intel Xeon).", "r²SCAN single point with band energies (9 atoms, 84 k-points, bands at 261 k-points): 12 s on 16 vCPUs (Intel Xeon).", "r²SCAN single point with band energies (9 atoms, 84 k-points, bands at 44 k-points): 18 s on 4 vCPUs (Intel Xeon).", "HSE06 single point with band energies (9 atoms, 48 k-points, bands at 4 k-points): 16 s on 16 vCPUs (Intel Xeon).", "r²SCAN+SOC single point with band energies (9 atoms, 84 k-points, with a search for the band edges over many further k-points): 19 s on 16 vCPUs (Intel Xeon).", "r²SCAN+SOC single point with independent-particle optics (9 atoms, 84 k-points, 2,268-point k-mesh for the optics, 136 bands): 12 min on 16 vCPUs (Intel Xeon).", "r²SCAN single point with independent-particle optics (9 atoms, 84 k-points, 2,268-point k-mesh for the optics, 68 bands): 96 s on 16 vCPUs (Intel Xeon).", "r²SCAN single point with independent-particle optics (9 atoms, 144 k-points, 68 bands, k·p interpolation between the k-points): 76 s on 4 vCPUs (Intel Xeon).", "Together these used 4.1 vCPU-hours."]}}